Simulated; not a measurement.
{"formula": "TlS2Cl4", "space_group": "P1", "property": "electric field gradients and quadrupole couplings", "method": {"name": "r²SCAN+rVV10", "program": "dft", "known_error": "In our tests on 74 crystals, 83 quadrupole couplings of various elements lay typically 10% from the measured ones, and within 25% four times in five, though small ones can be far off."}, "notes": ["The gradients are for atoms at rest. Vzz is the tensor's principal value of largest size. A coupling is the size of eQVzz/h, for the isotope's tabulated quadrupole moment Q (Stone, IAEA, INDC(NDS)-0833, 2021). A site's number counts its element's sites in the structure's order.", "Spin–orbit coupling is left out, which can move the gradients at and beside Tl. In our tests it moved some heavy elements' by next to nothing, and Bi's in Bi₂Se₃ by over half.", "We haven't compared a gradient at Tl1 and Tl2 with measurement, so the known error doesn't cover it.", "The remaining notes are on the crystal's structure and ground state.", "Without spin–orbit coupling, the gap in r²SCAN+rVV10 of a halide of Tl or Pb is typically about 10% too narrow."], "caution": "Some of these results are doubtful; see the notes after them.", "structure": {"cell": {"a": 7.186, "b": 8.207, "c": 7.437, "alpha": 102.03, "beta": 99.55, "gamma": 102.81}, "sites": [["Tl", "1a", 0, 0, 0], ["Tl", "1a", -0.0151, 0.5102, 0.0385], ["S", "1a", 0.0946, 0.2165, 0.6378], ["S", "1a", 0.3052, 0.118, 0.579], ["S", "1a", 0.412, 0.7279, 0.635], ["S", "1a", 0.4914, 0.6862, 0.8768], ["Cl", "1a", -0.0839, 0.2176, 0.3843], ["Cl", "1a", -0.0389, 0.6194, 0.7524], ["Cl", "1a", -0.0484, 0.7503, 0.2782], ["Cl", "1a", 0.2751, 0.4078, 0.1195], ["Cl", "1a", 0.525, 0.3116, 0.5457], ["Cl", "1a", 0.4413, 0.8771, 0.0905], ["Cl", "1a", 0.6484, 0.8919, 0.5739], ["Cl", "1a", 0.7111, 0.2535, 0.989]], "relaxed_in": "r²SCAN+rVV10", "starting_structure": "a calculated one from the Alexandria database"}, "values": {"sites": {"Tl1": {"Vzz_1e21_V_per_m2": -8.93, "asymmetry": 0.7}, "Tl2": {"Vzz_1e21_V_per_m2": -8.32, "asymmetry": 0.32}, "S1": {"Vzz_1e21_V_per_m2": -28.2, "asymmetry": 0.74, "isotope": "33S", "quadrupole_coupling_size_MHz": 47.3, "highest_NQR_line_MHz": 25.7}, "S2": {"Vzz_1e21_V_per_m2": -28.1, "asymmetry": 0.71, "isotope": "33S", "quadrupole_coupling_size_MHz": 47.2, "highest_NQR_line_MHz": 25.5}, "S3": {"Vzz_1e21_V_per_m2": -27.5, "asymmetry": 0.81, "isotope": "33S", "quadrupole_coupling_size_MHz": 46.1, "highest_NQR_line_MHz": 25.4}, "S4": {"Vzz_1e21_V_per_m2": -28.3, "asymmetry": 0.78, "isotope": "33S", "quadrupole_coupling_size_MHz": 47.4, "highest_NQR_line_MHz": 26.0}, "Cl1": {"Vzz_1e21_V_per_m2": 35.1, "asymmetry": 0.1, "Vzz_axis": "towards a neighbouring S", "isotope": "35Cl", "quadrupole_coupling_size_MHz": 69.3, "highest_NQR_line_MHz": 34.7}, "Cl2": {"Vzz_1e21_V_per_m2": 19.3, "asymmetry": 0.13, "Vzz_axis": "towards a neighbouring Tl", "isotope": "35Cl", "quadrupole_coupling_size_MHz": 38.2, "highest_NQR_line_MHz": 19.1}, "Cl3": {"Vzz_1e21_V_per_m2": 19.7, "asymmetry": 0.16, "Vzz_axis": "towards a neighbouring Tl", "isotope": "35Cl", "quadrupole_coupling_size_MHz": 38.8, "highest_NQR_line_MHz": 19.5}, "Cl4": {"Vzz_1e21_V_per_m2": 20.8, "asymmetry": 0.15, "Vzz_axis": "towards a neighbouring Tl", "isotope": "35Cl", "quadrupole_coupling_size_MHz": 41.2, "highest_NQR_line_MHz": 20.7}, "Cl5": {"Vzz_1e21_V_per_m2": 37.0, "asymmetry": 0.06, "Vzz_axis": "towards a neighbouring S", "isotope": "35Cl", "quadrupole_coupling_size_MHz": 73.0, "highest_NQR_line_MHz": 36.5}, "Cl6": {"Vzz_1e21_V_per_m2": 33.6, "asymmetry": 0.03, "Vzz_axis": "towards a neighbouring S", "isotope": "35Cl", "quadrupole_coupling_size_MHz": 66.4, "highest_NQR_line_MHz": 33.2}, "Cl7": {"Vzz_1e21_V_per_m2": 34.6, "asymmetry": 0.12, "Vzz_axis": "towards a neighbouring S", "isotope": "35Cl", "quadrupole_coupling_size_MHz": 68.3, "highest_NQR_line_MHz": 34.2}, "Cl8": {"Vzz_1e21_V_per_m2": 19.3, "asymmetry": 0.17, "Vzz_axis": "towards a neighbouring Tl", "isotope": "35Cl", "quadrupole_coupling_size_MHz": 38.0, "highest_NQR_line_MHz": 19.1}}}, "ground_state": {"method": "r²SCAN+rVV10", "program": "dft", "energy_above_hull_meV_per_atom": 52, "magnetic_order": "none"}, "notes_on_the_results": {"notes": ["By Löwdin's projections, Cl1's p orbital along the axis of Vzz holds 1.30 electrons, and the two across it 1.93 each on average; Cl5's p orbital along the axis of Vzz holds 1.28 electrons, and the two across it 1.95 each on average; Cl7's p orbital along the axis of Vzz holds 1.31 electrons, and the two across it 1.93 each on average. These counts move charge from anions to cations, so they compare only between sites with like neighbours, and to about 0.03 electron. In our tests such counts followed large changes of a gradient, but not always those of about 10%.", "Where the asymmetry is near 1, Vzz's sign and axis say little.", "The remaining notes are on the crystal's structure and ground state.", "The crystal's relaxation moved far from the starting structure."]}, "run_times": {"this_property": ["r²SCAN+rVV10 single point with electric field gradients (14 atoms, 120 k-points): 27 s on 16 vCPUs (Intel Xeon).", "r²SCAN+rVV10 single point (14 atoms, 120 k-points): 48 s on 16 vCPUs (Intel Xeon).", "Together these used 20 vCPU-minutes."]}}